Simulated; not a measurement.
{"formula": "CaMg2N2", "space_group": "P-3m1", "property": "vacancy", "of": {"defect": "N vacancy", "charge": 0}, "method": {"name": "r²SCAN supercell, relaxed in a fixed cell", "program": "dft", "known_error": "In 25 pure metals the vacancy's energy was 0.3 eV from the measured one on average and up to 1.1 eV off, and five vacancies other than O's in compounds with a gap were 0.2 to 1.1 eV too low; no alloy or metallic compound was checked, and of magnetic compounds only two oxides, whose O vacancies were 0.3 and 0.9 eV too high."}, "notes": ["It is in a supercell of 90 atoms that repeats every 10.6 Å.", "In the compound the chemical potential of N is at most its element's, and wherever it is lower, the vacancy costs less by as much.", "Only the neutral defect was calculated, though in a crystal with a gap a charged one may cost less.", "The remaining notes are on the crystal's structure and ground state.", "The gap in r²SCAN is typically 20 to 30% too narrow, by our tests."], "structure": {"cell": {"a": 3.53, "c": 6.056}, "sites": [["Ca", "1a", 0, 0, 0], ["Mg", "2d", "1/3", "2/3", 0.3598], ["N", "2d", "1/3", "2/3", 0.7331]], "relaxed_in": "r²SCAN", "starting_structure": "a calculated one from the Materials Project"}, "values": {"formation_energy_with_its_atom_put_in_its_element_eV": 4.77, "the_same_with_no_atom_moved_eV": 5.08, "element_as": "N₂ molecules", "change_of_net_moment_muB": 1.0}, "ground_state": {"method": "r²SCAN", "program": "dft", "energy_above_hull_meV_per_atom": 0, "magnetic_order": "none"}, "notes_on_the_results": {"notes": ["Relaxing moves the nearest atoms: 4 Mg by 0.01 to 0.15 Å outwards.", "The crystal's gap in r²SCAN is 2.77 eV, and the vacancy leaves 2.0 electrons in it, about 0.5 eV above the valence band (from 0.2 to 0.7 eV in this cell), and 1.0 electrons in levels about 0.2 eV under the conduction band. In so small a cell, the vacancy's energy can lie 0.5 eV from a lone one's.", "A learned potential (PET-OMat) gave DFT its first guess, and found no other low minimum by pushing the atoms around this vacancy."]}, "run_times": {"this_property": ["The learned potential PET-OMat, relaxations of a supercell with a vacancy (89 atoms, 1 defect position): 27 s on 16 vCPUs (AMD EPYC).", "r²SCAN relaxation in a fixed cell, 3 runs (9 k-points): from 59 s (90 atoms, 5 steps) to 2.8 min (89 atoms, spin-polarised, 6 steps) on 4 vCPUs, summing to 6.0 min.", "r²SCAN single point, 5 runs: from 5 s (5 atoms, 162 k-points) to 3.1 min (89 atoms, 9 k-points, spin-polarised) on 4 vCPUs, summing to 6.3 min.", "r²SCAN single point (89 atoms, 18 k-points, spin-polarised): 5 s on one H100 GPU.", "Together these used 56 vCPU-minutes and 5 s of an H100.", "Its runs, timed or not, include those on the perfect crystal, but not any shared ones behind its element's energy."]}}